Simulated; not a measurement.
{"formula": "Ba2ZnSi2O7", "space_group": "C2/c", "property": "the electronic and static permittivities, Born charges and optical vibrations at Γ", "method": {"name": "the dielectric response, starting from the crystal as relaxed in PBE+D3", "program": "our DFT code", "run_in": "PBE+D3", "as_run": ["Our DFT code calculated the response to a field and the vibrations at Γ by perturbation theory in PBE+D3, for the relaxed crystal. The k-mesh may be coarse for the vibrations. It wasn't refined further, since a small error in their forces would change the static permittivity by under 4%."], "by_quantity": ["birefringence: PBE+D3, of the electrons alone, at long wavelengths; in size", "refractive index: PBE+D3, of the electrons alone, at long wavelengths"], "in_general": "Perturbation theory gives the electronic permittivity and, except in most magnets, the Born charges. Where it can't take the ground state's functional, another stands in. Harmonic vibrations give the ions' part. Against measurements, r²SCAN's electronic permittivity was typically 5% off (HSE06's 2%), at worst 31% high or 66% low, and the top frequency 3%. Across 120 crystals, r²SCAN's static permittivity was typically 4% off below 20, and 21% above. Our DFT code gives the electrons' response and force constants. A repeat uses VASP. Our own scripts take slopes where runs give only forces or Berry phases, impose symmetry and sum rules, find the modes, and apply Gonze and Lee's formulas."}, "caution": "Some of these results are doubtful; see the notes after them.", "values": {"electronic_permittivity": 3.18, "static_permittivity": 9.7, "refractive_index": 1.782, "birefringence": 0.028, "lowest_optical_vibration_at_Γ_in_cm⁻¹": 65, "highest_vibration_at_Γ_without_the_longitudinal_shift_in_cm⁻¹": 953, "highest_vibration_at_Γ_with_the_longitudinal_shift_in_cm⁻¹": 1017}, "structure": {"cell": {"a": 8.46, "b": 10.731, "c": 8.475, "beta": 111.26}, "sites": [["Ba", "8f", 0.2262, 0.0418, 0.4741], ["Zn", "4e", 0, 0.7411, 0.25], ["Si", "8f", 0.114, 0.2822, 0.137], ["O", "4e", 0, 0.3358, 0.25], ["O", "8f", 0.0274, 0.3545, 0.955], ["O", "8f", 0.1088, 0.1317, 0.1324], ["O", "8f", 0.1984, 0.1555, 0.7642]], "relaxed_in": "PBE+D3", "starting_structure": "a measured one from the Crystallography Open Database"}, "notes_on_the_results": {"notes": ["Our DFT code calculated the response to a field and the vibrations at Γ by perturbation theory in PBE+D3, for the relaxed crystal. The k-mesh may be coarse for the vibrations. It wasn't refined further, since a small error in their forces would change the static permittivity by under 4%.", "Electronic permittivity ε∞, with the ions held: 3.16 along b, and from 3.13 to 3.23 in the plane of a and c, with a mean of 3.18. Well below the gap and above the vibrations, the mean gives a refractive index of 1.782, and the birefringence is 0.028.", "Born charges in e, as means over directions, with their range over an element's sites: Ba +2.70, Zn +2.05, Si +2.92, O −1.98 to −1.87.", "Static permittivity, with the ions free and the cell held: 7.99 along b, and from 10.5 to 10.6 in the plane of a and c, with a mean of 9.70. Of the 6.52 that the ions add to the mean, 1.29 comes from the vibration at 161 cm⁻¹ (kinetic energy 64% O and 24% Zn), 0.92 from that at 112 cm⁻¹ (43% Ba, 25% Zn, 21% O and 11% Si) and 0.81 from that at 182 cm⁻¹ (48% O, 23% Si, 15% Ba and 15% Zn). The lowest vibration that adds 0.1 or more is at 85 cm⁻¹ (90% Ba), and adds 0.14. The polar vibrations' mean frequency, weighted by what each adds and taken over inverse squares, is 154 cm⁻¹.", "Optical vibrations at Γ, without the longitudinal shift, run from 65 to 953 cm⁻¹, and number 69. The lowest one's kinetic energy is 48% O, 27% Zn and 16% Ba, and the highest one's 54% O and 46% Si. With the field that a long polar wave brings, the highest frequency in any direction is 1017 cm⁻¹."]}, "run_times": {"this_calculation": ["Our DFT code, PBE+D3 DFPT Γ-point phonons, permittivity and Born charges with their ground state (24 atoms, 30 k-points, 48-point k-mesh for the field's response in a reduced basis): 3.2 min on 16 vCPUs (AMD EPYC)."]}}